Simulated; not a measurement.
{"formula": "Zr4Ru3Cu", "space_group": "Pmmm", "property": "plasma frequency and Fermi velocity", "method": {"name": "r²SCAN", "program": "The DFT code and BoltzTraP2 26.3.1", "known_error": "In our tests on 28 metals, its plasma frequencies missed the measured ones by 13% in the median and were mostly too high, most of all in the magnets Fe and FeSn, at 1.7 and 2.6 times the measured."}, "notes": ["BoltzTraP2 interpolated the bands from 632 irreducible k-points. The sums over the Fermi surface are at 300 K, without spin–orbit coupling. The plasma frequency is Drude's, unscreened. All electrons are taken to have one mean free path λ, which isn't calculated. Correlations that make electrons heavier are left out."], "values": {"plasma_frequency_eV": 4.35, "rms_fermi_velocity_1e5_m_per_s": 5.03, "resistivity_times_mean_free_path_1e-16_ohm_m2": 14.2, "lowest_plasma_frequency_eV": 3.5, "highest_plasma_frequency_eV": 4.76, "resistivity_times_mean_free_path_along_best_axis_1e-16_ohm_m2": 11.9, "resistivity_times_mean_free_path_along_worst_axis_1e-16_ohm_m2": 21.1}, "structure": {"cell": {"a": 3.247, "b": 4.612, "c": 9.253}, "sites": [["Zr", "1a", 0, 0, 0], ["Zr", "1c", 0, 0, 0.5], ["Zr", "2r", 0, 0.5, 0.2496], ["Ru", "1f", 0.5, 0.5, 0], ["Ru", "2s", 0.5, 0, 0.2492], ["Cu", "1h", 0.5, 0.5, 0.5]], "relaxed_in": "r²SCAN", "starting_structure": "a calculated one from the Alexandria database"}, "ground_state": {"method": "r²SCAN", "program": "dft", "energy_above_hull_meV_per_atom": 23, "magnetic_order": "none"}, "notes_on_the_results": {"notes": ["The plasma frequency is 4.76 eV along a, 4.66 along b and 3.50 along c, with a root mean square of 4.35. On their own k-mesh, these sums have 0.49 states per eV and atom at the Fermi level.", "The resistivity times λ is 11.9 × 10⁻¹⁶ Ω m² along b, 12.5 along a and 21.1 along c, with a harmonic mean of 14.2."]}, "run_times": {"this_property": ["r²SCAN single point with band energies (8 atoms, 324 k-points, bands at 107 k-points): 21 s on 4 vCPUs (AMD EPYC).", "r²SCAN single point with band energies, 4 runs (8 atoms, 324 k-points): from 10 s (bands at 249 k-points) to 12 s (bands at 632 k-points) on 16 vCPUs (AMD EPYC), summing to 43 s.", "BoltzTraP2, band interpolation and Boltzmann transport, 3 runs (8 atoms): from 7 s (7 bands, 249 irreducible k-points) to 10 s (8 bands, 632 irreducible k-points) on 4 vCPUs (AMD EPYC), summing to 25 s.", "Together these used 15 vCPU-minutes."]}}